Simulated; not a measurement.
{"formula": "PtGa2", "space_group": "Fm-3m", "property": "surface energy and work function", "of": {"face": "(1 1 0)", "termination": "PtGa2, with PtGa2 at 2.10 Å beneath it as cut"}, "method": {"name": "r²SCAN on a slab", "program": "dft", "known_error": "In our r²SCAN tests, work functions were 0.2 eV too low on average and up to 0.7 (37 faces of 16 crystals), and five elements' mean surface energies within 21% of measurement; compounds' are untested."}, "notes": ["The surface stress is rough: in our test on one face of a metal, it went from 0.8 to 1.9 N/m with the mesh and the thickness.", "The cut breaks 16.1 Ga–Ga (2.97 Å) and 16.1 Pt–Ga (2.57 Å) bonds per nm², for the two new faces together.", "The slab is bare and stoichiometric. A learned potential (PET-OMat) chose its cut and starting positions, from which r²SCAN relaxed it. A reconstruction may have been missed, and no other thickness was tried.", "The values leave out spin–orbit coupling."], "values": {"surface_energy_J_per_m2": 1.13, "work_function_eV": 4.65, "tensile_surface_stress_averaged_over_directions_N_per_m": 0.6, "outer_atoms_move_out_from_slab_middle_A": {"Pt": -0.09, "Ga": -0.03}}, "structure": {"cell": {"a": 5.935}, "sites": [["Pt", "4a", 0, 0, 0], ["Ga", "8c", 0.25, 0.25, 0.25]], "relaxed_in": "r²SCAN", "starting_structure": "a measured one from the Crystallography Open Database", "slab": {"atoms": 21, "thickness_A": 14.7, "surface_cell": {"a": 4.2, "b": 5.93, "gamma": 90.0}}}, "ground_state": {"method": "r²SCAN", "program": "dft", "energy_above_hull_meV_per_atom": 0, "magnetic_order": "none"}, "notes_on_the_results": {"notes": ["Another cut of this face gives 1.15 J/m²."]}, "run_times": {"this_property": ["The learned potential PET-OMat, first guess at the structure, which DFT may not use (3 atoms): 11 s on 4 vCPUs (Intel Xeon).", "The learned potential PET-OMat, screening and relaxations of candidate slabs, 3 runs (at most 112 atoms): from 26 s (1 face) to 95 s (7 faces) on 16 vCPUs, summing to 2.5 min.", "r²SCAN relaxation in a fixed cell (15 atoms, 81 k-points, cell with vacuum, 5 steps): 14 s on 4 vCPUs (Intel Xeon 6975P-C).", "r²SCAN relaxation in a fixed cell, 5 runs (cell with vacuum): from 21 s (21 atoms, 63 k-points, 4 steps) to 85 s (42 atoms, 36 k-points, 6 steps) on 16 vCPUs (AMD EPYC), summing to 3.7 min.", "r²SCAN single point, 5 runs: from 12 s (15 atoms, 169 k-points, cell with vacuum) to 74 s (6 atoms, 2,002 k-points) on 4 vCPUs, summing to 3.4 min.", "r²SCAN single point, 6 runs: from 25 s (21 atoms, 130 k-points, cell with vacuum) to 64 s (42 atoms, 65 k-points, cell with vacuum) on 16 vCPUs (AMD EPYC), summing to 4.5 min.", "Together these used 3.1 vCPU-hours.", "These runs were for 6 cuts of its faces together."]}}